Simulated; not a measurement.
{"formula": "CaIrF6", "space_group": "C2/m", "property": "orbital make-up of the electronic states", "method": {"name": "r²SCAN+rVV10, with Löwdin's projections of the states", "program": "our DFT code", "known_error": "In our tests on 61 crystals, our DFT code and VASP agreed within 0.05 eV on a centre and 1 point on a share nine times in ten, but another choice of orbitals often changes a share by 10 to 60% of itself, and typically moves a centre by 0.1 eV, or by 0.3 for an early metal's d and 0.7 for a metal's p."}, "notes": ["Our DFT code projects the states on free atoms' orbitals, made orthogonal by Löwdin's method, and our own script averages over energy, so counts and shares are approximate.", "A shell's centre is the mean energy of the middle 80% of its filled states, over all its element's atoms, and its marks are the means around their 10% and 90% points. Its count includes its share of the bonds, so a formally empty shell has one too.", "What a shell has below the lowest energy that is counted, as in the 2s bands of N, O and F, is left out, so its count can be short.", "Energies are from the valence-band top, and states are counted down to −12 eV. A shell may have gaps between its marks, so its centre is a mean and needn't be a level. Weight in a distant band can pull a mark far out, and the centre too.", "The shares of the highest filled and the lowest empty state are means over any states that are degenerate with them. Those within 0.3 eV can differ, since a flatter band nearby can outweigh that state.", "The rest of the states lies in shells that aren't named, such as most elements' outer s, or in no orbital, as between the atoms. Most metals' empty p shells aren't projected on, so their neighbours' counts and shares take in part of that weight.", "The empty d shell of Ca is projected on for the shares, and not for the counts.", "The d shell of Ca is wide enough to take in part of the neighbours' states, so its weight in the filled states can be too high.", "These states are calculated without spin–orbit coupling, which would split Ir 5d.", "The remaining notes are on the crystal's structure and ground state.", "Without a U, the gap in r²SCAN+rVV10 of a compound with moments on an open d shell can be several times too narrow.", "The magnetic orders were compared without spin–orbit coupling, which is strong on Ir, and can change which is lowest.", "r²SCAN+rVV10 can choose the wrong magnetic order, or give one to a crystal that really has none."], "caution": "The crystal's structure or ground state is in some doubt; see the notes after the results.", "values": {"filled_shells": {"Ir 5d": {"electrons_per_atom": 6.4, "centre_eV": -3.34, "lower_mark_eV": -7.1, "upper_mark_eV": -0.2}, "F 2p": {"electrons_per_atom": 5.6, "centre_eV": -4.62, "lower_mark_eV": -6.8, "upper_mark_eV": -2.9}}, "shares_within_0.3_eV_of_the_valence_band_top_percent": {"Ir 5d": 66, "F 2p": 32, "the rest": 1}, "shares_within_0.3_eV_of_the_conduction_band_bottom_percent": {"Ir 5d": 73, "F 2p": 26, "Ca 3d": 1, "the rest": 1}, "shares_of_the_highest_filled_state_percent": {"Ir 5d": 64, "F 2p": 34, "Ca 3d": 1, "the rest": 1}, "shares_of_the_lowest_empty_state_percent": {"Ir 5d": 72, "F 2p": 26, "Ca 3d": 1, "the rest": 1}}, "structure": {"cell": {"a": 5.486, "b": 7.718, "c": 5.103, "beta": 100.62}, "sites": [["Ca", "2a", 0, 0, 0], ["Ir", "2d", 0, 0.5, 0.5], ["F", "4i", 0.2197, 0, 0.6727], ["F", "8j", 0.1737, 0.3359, 0.7627]], "relaxed_in": "r²SCAN+rVV10", "starting_structure": "a calculated one from the Alexandria database"}, "ground_state": {"method": "r²SCAN+rVV10", "program": "our DFT code", "energy_above_hull_meV_per_atom": 23, "magnetic_order": "antiferromagnetic", "kind_of_order_is_decided_in_this_method": false}, "notes_on_the_results": {"notes": ["The remaining notes are on the crystal's structure and ground state.", "The crystal lies 23 meV per atom above another structure of this formula, one built by analogy with a form of CaRhF₆, in space group R-3.", "The magnetic order is undecided, since the lowest states are too close to rank with confidence.", "The gap depends on the order: in r²SCAN+rVV10 and on the same k-points, another state, with a net moment of 1.0 μB per formula unit, has a gap that is 0.17 eV narrower."]}, "run_times": {"this_property": ["Our DFT code, r²SCAN+rVV10 single point with density of states, 2 runs (16 atoms, 140 k-points, 936-point k-mesh for the density of states, spin-polarised): 69 s to 1.8 min each on 16 vCPUs (Intel Xeon).", "Of these, the runs added for the analysis of the shells (methods run: r²SCAN+rVV10) used 29 vCPU-minutes.", "Of these, the runs added for the analysis of the band edges (methods run: r²SCAN+rVV10) used 18 vCPU-minutes.", "A calculation may also rest on runs that weren't added for it."]}}